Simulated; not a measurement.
{"formula": "Sc4Ti2In3N3", "space_group": "C2/c", "property": "Bader charges", "method": {"name": "r²SCAN, with Bader's analysis of the density", "program": "our DFT code", "known_error": "In our tests on over 100 crystals, our DFT code's and VASP's mean charges of an element differed by 0.01 e in the median, and by about 0.3 e at most, in perchlorates, where our DFT code's match a calculation with all the electrons."}, "notes": ["A Bader charge is not an oxidation state: in a salt it's usually smaller, and in an alloy it also counts how the atoms share the space.", "Our own script averages the atoms' charges, and gives any maximum of the density on a bond between two like atoms of a non-metal or metalloid to those atoms.", "Electrons between the atoms, as in an electride, count as an atom's unless the density has a maximum there."], "values": {"mean_charges_e": {"Sc": 1.57, "Ti": 1.41, "In": -1.03, "N": -2.0}, "mean_basin_volumes_Å3": {"Sc": 10.7, "Ti": 11.2, "In": 28.9, "N": 13.8}}, "structure": {"cell": {"a": 9.615, "b": 5.561, "c": 14.829, "beta": 102.53}, "sites": [["Sc", "8f", 0.1111, 0.0801, 0.0827], ["Sc", "8f", 0.2207, 0.085, 0.4173], ["Ti", "8f", 0.06, 0.4155, 0.9269], ["In", "4e", 0, 0.8978, 0.25], ["In", "8f", 0.1574, 0.4255, 0.2493], ["N", "4c", 0.25, 0.25, 0], ["N", "8f", 0.0805, 0.2584, 0.5001]], "relaxed_in": "r²SCAN", "starting_structure": "a calculated one from the Open Quantum Materials Database"}, "ground_state": {"method": "r²SCAN", "program": "our DFT code", "energy_above_hull_meV_per_atom": 22, "magnetic_order": "none"}, "run_times": {"this_property": ["Our DFT code, r²SCAN single point with Bader charges (24 atoms, 243 k-points): 51 s on 16 vCPUs (Intel Xeon)."]}}